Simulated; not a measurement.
{"material": "V₂H on β-Ga₂O₃(100)", "family": "contacts to zinc oxide and gallium oxide", "design": {"semiconductor": "beta-Ga2O3", "face": "(100)", "contact": "V2H"}, "name": "V₂H on β-Ga₂O₃(100)", "semiconductor": "beta-Ga2O3", "semiconductor_face": "(100)", "contact": "V2H", "contact_structure": "relaxed from COD 2300580", "contact_space_group": "C2/m", "spin": "none, so any magnetic order is left out", "terminating_element": null, "segregated_element": null, "method": "Periodic cells of alternating semiconductor and contact, each with two interfaces and its own orientation of the contact, which takes the strain. The learned potential PET-MAD chose each cell's endings and arrangement. The DFT code then relaxed all but the semiconductor's middle in r²SCAN (PAW, 480 eV). A barrier joins r²SCAN's Fermi level to the bulk's HSE06 band edges through the electrostatic potential in that middle. It and the interface energy are means of the cell's two interfaces. The interface energy is against the bulk semiconductor and the strained contact, whose strain energy is the learned potential's, at the chemical potentials given, which are in the middle of any range that is left free, and against the pure element for any added atoms. That with no reservoir has each cell at the potentials that favour it least, of those that the two crystals allow. A relaxation has settled once its forces are under 0.12 eV/Å and the next step promises under 0.03 eV, or once they are under 0.35 eV/Å and two steps have gained under 0.03 eV.", "check_against_measurements": {"summary": "This method failed its comparison with measurements on such contacts. Against published electron barriers of 28 contacts on ZnO and β-Ga₂O₃, it was 0.57 eV off (root mean square), and 0.28 eV too low on average. The difference between two contacts was 0.75 eV off, which is worse than the 0.25 eV of predicting none, as it makes barriers vary with the metal far more than measured ones do. Compounds and interface energies are unchecked. That comparison came before the search was made to favour stoichiometric faces, and a rerun of most of its cases was still worse than predicting none. The calculated gaps of ZnO and β-Ga₂O₃ are only 2.50 and 4.19 eV, against a measured 3.35 (as quoted in Allen's thesis, University of Canterbury, 2008) and 4.88 (as quoted by Mock et al., Physical Review B 96, 245205, 2017), so hole barriers are probably too low. So these values are this method's, and aren't known to be a real contact's.", "properties": {}}, "notes": ["every interface is clean and at 0 K; the search lets the outer 3 to 4 Å of each crystal mix, which for a reactive metal can take up most or all of the contact, as that may be only 11 Å thick", "the search is short and can miss the lowest arrangement, and the barriers have no image lowering or band bending", "the k-mesh is shifted to leave out the zone's centre, so states at a band's very edge aren't sampled; a negative barrier means that the Fermi level lies in the band, and its size is rough", "in choosing the cells, any more or less O than a stoichiometric face has was priced at whichever end of the semiconductor's range of chemical potentials favours it least"], "caution": "Some of these results are doubtful; see the notes after them.", "electron_barrier_eV": 0.83, "hole_barrier_eV": 3.35, "hse06_band_gap_eV": 4.19, "interface_energy_J_per_m2": -1.17, "interface_energy_with_no_reservoir_J_per_m2": 0.9, "values_are": "means over the cells", "cells_without_a_result": 0, "barrier_standard_error_eV": 0.5, "barrier_standard_error_is": "from the difference between a cell's two interfaces", "chemical_potentials_against_the_elements_eV": {"Ga": -2.61, "O": -1.74, "V": -0.13, "H": -0.27}, "cells": [{"contact_face": "(100)", "contact_strains_percent": [2.9, -1.0], "area_angstrom2": 52.9, "formula": "H24Ga42O73V48", "electron_barrier_eV": 0.85, "hole_barrier_eV": 3.34, "interface_energy_J_per_m2": -2.02, "rough_electron_barriers_at_the_semiconductors_upper_and_lower_faces_from_the_field_in_its_middle_eV": [-0.29, 1.99], "depth_of_the_deepest_atom_whose_bonding_differs_from_the_bulks_angstrom": 4.0, "k_mesh": [6, 4, 1], "largest_force_eV_per_angstrom": 0.116, "relaxation_settled": true, "thickest_mixed_layer_angstrom": 0.0, "contact_atoms": 72, "contact_atoms_over_3.6_angstrom_from_the_semiconductors": 31, "structure_from_the_learned_potential": {"lattice_angstrom": [[0.0, 5.808, 0.0], [-9.115, 0.0, 0.0], [1.503, 0.901, 36.359]], "species": ["V", "V", "V", "V", "V", "V", "V", "V", "H", "H", "H", "H", "V", "V", "V", "V", "V", "V", "V", "V", "O", "O", "O", "O", "O", "O", "O", "Ga", "Ga", "Ga", "O", "O", "O", "O", "O", "O", "Ga", "Ga", "Ga", "Ga", "Ga", "Ga", "O", "O", "O", "O", "O", "O", "O", "O", "O", "O", "O", "O", "Ga", "Ga", "Ga", "Ga", "Ga", "Ga", "O", "O", "O", "O", "O", "O", "Ga", "Ga", "Ga", "Ga", "Ga", "Ga", "O", "O", "O", "O", "O", "O", "O", "O", "O", "O", "O", "O", "Ga", "Ga", "Ga", "Ga", "Ga", "Ga", "O", "O", "O", "O", "O", "O", "Ga", "Ga", "Ga", "Ga", "Ga", "Ga", "O", "O", "O", "O", "O", "O", "O", "O", "O", "O", "O", "Ga", "Ga", "O", "Ga", "Ga", "Ga", "Ga", "O", "O", "O", "O", "O", "O", "Ga", "Ga", "Ga", "O", "O", "O", "O", "O", "O", "H", "H", "V", "V", "V", "V", "V", "V", "V", "V", "H", "H", "H", "H", "H", "H", "V", "V", "V", "V", "V", "V", "V", "V", "H", "H", "H", "H", "V", "V", "V", "V", "V", "V", "V", "V", "H", "H", "H", "H", "V", "V", "V", "V", "V", "V", "V", "V", "H", "H", "H", "H"], "cartesian_positions_angstrom": [[-0.548, 5.499, -14.969], [-0.529, 2.599, -14.938], [-5.102, 5.478, -14.76], [-5.09, 2.572, -14.731], [-7.52, 1.156, -14.842], [-7.508, 4.032, -14.83], [-2.987, 1.154, -14.67], [-2.975, 4.019, -14.654], [-1.899, 2.61, -13.762], [-1.645, 5.499, -13.591], [-5.996, 5.379, -13.273], [-5.958, 2.591, -13.225], [-0.721, 1.184, -12.788], [-7.705, 5.487, -12.798], [-0.728, 4.014, -12.747], [-5.288, 1.079, -12.527], [-3.056, 5.478, -12.558], [-7.581, 2.592, -12.593], [-3.031, 2.581, -12.384], [-5.258, 3.998, -12.367], [-9.21, 2.587, -11.724], [-7.028, 1.014, -11.489], [-2.121, 1.024, -11.431], [-7.05, 4.212, -11.395], [-2.095, 4.215, -11.354], [-4.573, 5.503, -11.401], [-4.585, 2.4, -11.246], [-1.701, 5.572, -9.986], [-7.398, 5.568, -10.008], [-4.552, 1.404, -9.525], [-9.103, 5.719, -9.321], [-3.164, 0.154, -8.984], [-5.952, 0.159, -8.996], [0.0, 2.8, -8.967], [-5.9, 2.801, -8.8], [-3.221, 2.795, -8.803], [-7.592, 2.845, -8.012], [-1.525, 2.842, -8.017], [-4.56, 3.116, -7.565], [-9.113, 5.705, -7.097], [-6.109, 0.004, -7.043], [-3.008, 5.811, -7.04], [-1.54, 4.54, -7.205], [-7.574, 4.54, -7.194], [-7.624, 1.312, -6.902], [-4.558, 4.686, -6.765], [-1.492, 1.312, -6.903], [-4.558, 1.391, -6.818], [-2.99, 0.166, -5.031], [0.0, 0.117, -5.092], [-6.123, 0.167, -5.031], [-3.038, 2.77, -4.931], [0.0, 2.77, -4.931], [-6.076, 2.77, -4.931], [-1.519, 1.561, -4.864], [-7.596, 1.561, -4.864], [-4.557, 1.561, -4.864], [-3.038, 4.38, -4.054], [0.0, 4.38, -4.054], [-6.076, 4.38, -4.054], [-1.519, 4.423, -3.02], [-7.596, 4.423, -3.02], [-4.557, 4.423, -3.02], [-1.519, 1.426, -2.931], [-7.596, 1.426, -2.931], [-4.557, 1.426, -2.931], [0.0, 1.469, -1.897], [-6.076, 1.469, -1.897], [-3.038, 1.469, -1.897], [-1.519, 4.288, -1.087], [-7.596, 4.288, -1.087], [-4.557, 4.288, -1.087], [0.0, 3.079, -1.02], [-6.076, 3.079, -1.02], [-3.038, 3.079, -1.02], [0.0, 5.69, -0.913], [-6.076, 5.69, -0.913], [-3.038, 5.69, -0.913], [-1.519, 4.504, 0.913], [-7.596, 4.504, 0.913], [-4.557, 4.504, 0.913], [-1.519, 1.308, 1.02], [-7.596, 1.308, 1.02], [-4.557, 1.308, 1.02], [0.0, 0.099, 1.087], [-6.076, 0.099, 1.087], [-3.038, 0.099, 1.087], [-1.519, 2.918, 1.897], [-7.596, 2.918, 1.897], [-4.557, 2.918, 1.897], [0.0, 2.961, 2.931], [-6.076, 2.961, 2.931], [-3.038, 2.961, 2.931], [0.0, 5.772, 3.02], [-6.076, 5.772, 3.02], [-3.038, 5.772, 3.02], [-7.596, 0.006, 4.054], [-4.557, 0.006, 4.054], [-1.519, 0.006, 4.054], [0.0, 2.826, 4.864], [-6.076, 2.826, 4.864], [-3.038, 2.826, 4.864], [-7.596, 1.616, 4.931], [-4.557, 1.616, 4.931], [-1.519, 1.616, 4.931], [-7.591, 4.249, 5.09], [-4.553, 4.232, 5.072], [-1.496, 4.261, 5.107], [-6.017, 2.912, 6.885], [-9.064, 3.074, 6.903], [-3.09, 5.79, 6.928], [-3.03, 3.096, 6.929], [-6.147, 5.548, 7.064], [-1.62, 4.602, 7.036], [-4.632, 4.34, 7.028], [-0.005, 5.745, 7.161], [-7.712, 4.451, 7.053], [-5.772, 1.324, 7.87], [-2.763, 1.55, 7.923], [-8.795, 1.547, 7.988], [-1.222, 1.93, 8.98], [-4.96, 4.061, 8.995], [-7.192, 1.701, 9.017], [-4.246, 1.101, 8.994], [-2.007, 4.707, 9.018], [-8.139, 4.185, 9.265], [-3.701, 5.2, 9.726], [-6.55, 3.392, 9.781], [-0.75, 3.625, 9.792], [-6.008, 3.432, 11.567], [-3.614, 4.967, 11.54], [-1.17, 3.491, 11.588], [-5.937, 0.518, 11.73], [-3.595, 2.029, 11.673], [-1.229, 0.572, 11.725], [-8.095, 4.898, 11.983], [-8.102, 2.026, 11.975], [-2.826, 3.426, 12.673], [-2.829, 0.64, 12.713], [-5.199, 4.899, 12.787], [-5.208, 1.99, 12.782], [-0.542, 4.967, 12.852], [-7.378, 0.548, 12.894], [-0.613, 2.009, 12.836], [-7.387, 3.455, 12.94], [-2.187, 4.93, 13.468], [-4.261, 3.281, 13.707], [-8.906, 0.611, 13.739], [-8.95, 3.47, 13.674], [-4.114, 0.997, 13.901], [-4.71, 4.951, 14.479], [-2.97, 2.08, 14.905], [-7.517, 4.926, 15.009], [-7.525, 2.018, 14.991], [-2.968, 4.97, 15.021], [-0.846, 0.614, 15.142], [-5.43, 0.624, 15.097], [-0.825, 3.492, 15.123], [-5.422, 3.443, 15.106], [-3.968, 4.982, 16.478], [-8.937, 4.991, 16.073], [-4.289, 2.057, 16.094], [-8.928, 2.127, 16.078], [-3.164, 0.639, 17.162], [-7.736, 0.576, 17.128], [-3.169, 3.496, 17.158], [-7.736, 3.483, 17.131], [-1.064, 4.954, 17.335], [-5.586, 4.952, 17.284], [-1.076, 2.05, 17.314], [-5.61, 2.05, 17.286], [-4.423, 3.577, 18.386], [0.01, 3.523, 18.293], [-4.419, 0.514, 18.383], [0.0, 0.626, 18.284], [-3.436, 4.954, 19.377], [-7.968, 4.939, 19.27], [-3.446, 2.051, 19.345], [-7.973, 2.046, 19.265], [-1.314, 3.49, 19.505], [-5.844, 3.502, 19.43], [-1.312, 0.587, 19.506], [-5.853, 0.6, 19.408], [-4.383, 2.027, 20.839], [-0.22, 1.975, 20.43], [-4.375, 4.904, 20.863], [-0.214, 5.039, 20.438]]}, "structure_relaxed_in_r2scan": {"lattice_angstrom": [[0.0, 5.808, 0.0], [-9.115, 0.0, 0.0], [1.466, 0.865, 36.278]], "species": ["V", "V", "V", "V", "V", "V", "V", "V", "H", "H", "H", "H", "V", "V", "V", "V", "V", "V", "V", "V", "O", "O", "O", "O", "O", "O", "O", "Ga", "Ga", "Ga", "O", "O", "O", "O", "O", "O", "Ga", "Ga", "Ga", "Ga", "Ga", "Ga", "O", "O", "O", "O", "O", "O", "O", "O", "O", "O", "O", "O", "Ga", "Ga", "Ga", "Ga", "Ga", "Ga", "O", "O", "O", "O", "O", "O", "Ga", "Ga", "Ga", "Ga", "Ga", "Ga", "O", "O", "O", "O", "O", "O", "O", "O", "O", "O", "O", "O", "Ga", "Ga", "Ga", "Ga", "Ga", "Ga", "O", "O", "O", "O", "O", "O", "Ga", "Ga", "Ga", "Ga", "Ga", "Ga", "O", "O", "O", "O", "O", "O", "O", "O", "O", "O", "O", "Ga", "Ga", "O", "Ga", "Ga", "Ga", "Ga", "O", "O", "O", "O", "O", "O", "Ga", "Ga", "Ga", "O", "O", "O", "O", "O", "O", "H", "H", "V", "V", "V", "V", "V", "V", "V", "V", "H", "H", "H", "H", "H", "H", "V", "V", "V", "V", "V", "V", "V", "V", "H", "H", "H", "H", "V", "V", "V", "V", "V", "V", "V", "V", "H", "H", "H", "H", "V", "V", "V", "V", "V", "V", "V", "V", "H", "H", "H", "H"], "cartesian_positions_angstrom": [[-0.58, 5.536, -14.925], [-0.532, 2.642, -14.877], [-5.103, 5.514, -14.775], [-5.087, 2.617, -14.741], [-7.519, 1.181, -14.772], [-7.511, 4.075, -14.755], [-2.996, 1.189, -14.651], [-2.97, 4.052, -14.621], [-2.011, 2.573, -13.808], [-1.564, 5.529, -13.453], [-6.025, 5.428, -13.296], [-5.964, 2.651, -13.213], [-0.698, 1.224, -12.739], [-7.713, 5.528, -12.74], [-0.683, 4.063, -12.69], [-5.296, 1.133, -12.555], [-3.061, 5.527, -12.549], [-7.563, 2.628, -12.546], [-3.025, 2.648, -12.359], [-5.239, 4.06, -12.367], [-9.211, 2.625, -11.667], [-7.025, 1.051, -11.436], [-2.133, 1.071, -11.4], [-7.033, 4.236, -11.357], [-2.104, 4.251, -11.33], [-4.588, 5.583, -11.376], [-4.58, 2.44, -11.241], [-1.687, 5.608, -9.992], [-7.404, 5.591, -9.996], [-4.558, 1.363, -9.577], [-9.105, 5.711, -9.239], [-3.156, 0.15, -8.97], [-5.953, 0.148, -8.966], [0.0, 2.788, -8.923], [-5.91, 2.784, -8.797], [-3.21, 2.784, -8.8], [-7.586, 2.851, -7.991], [-1.532, 2.852, -7.997], [-4.559, 3.106, -7.595], [-9.114, 5.705, -7.116], [-6.1, -0.004, -7.037], [-3.015, 5.805, -7.042], [-1.546, 4.533, -7.143], [-7.569, 4.531, -7.136], [-7.616, 1.308, -6.877], [-4.557, 4.665, -6.752], [-1.499, 1.31, -6.879], [-4.558, 1.384, -6.797], [-2.998, 0.174, -5.0], [-0.001, 0.131, -5.058], [-6.116, 0.174, -4.999], [-3.038, 2.77, -4.931], [0.0, 2.77, -4.931], [-6.076, 2.77, -4.931], [-1.519, 1.561, -4.864], [-7.596, 1.561, -4.864], [-4.557, 1.561, -4.864], [-3.038, 4.38, -4.054], [0.0, 4.38, -4.054], [-6.076, 4.38, -4.054], [-1.519, 4.423, -3.02], [-7.596, 4.423, -3.02], [-4.557, 4.423, -3.02], [-1.519, 1.426, -2.931], [-7.596, 1.426, -2.931], [-4.557, 1.426, -2.931], [0.0, 1.469, -1.897], [-6.076, 1.469, -1.897], [-3.038, 1.469, -1.897], [-1.519, 4.288, -1.087], [-7.596, 4.288, -1.087], [-4.557, 4.288, -1.087], [0.0, 3.079, -1.02], [-6.076, 3.079, -1.02], [-3.038, 3.079, -1.02], [0.0, 5.69, -0.913], [-6.076, 5.69, -0.913], [-3.038, 5.69, -0.913], [-1.519, 4.504, 0.913], [-7.596, 4.504, 0.913], [-4.557, 4.504, 0.913], [-1.519, 1.308, 1.02], [-7.596, 1.308, 1.02], [-4.557, 1.308, 1.02], [0.0, 0.099, 1.087], [-6.076, 0.099, 1.087], [-3.038, 0.099, 1.087], [-1.519, 2.918, 1.897], [-7.596, 2.918, 1.897], [-4.557, 2.918, 1.897], [0.0, 2.961, 2.931], [-6.076, 2.961, 2.931], [-3.038, 2.961, 2.931], [0.0, 5.772, 3.02], [-6.076, 5.772, 3.02], [-3.038, 5.772, 3.02], [-7.596, 0.006, 4.054], [-4.557, 0.006, 4.054], [-1.519, 0.006, 4.054], [0.0, 2.826, 4.864], [-6.076, 2.826, 4.864], [-3.038, 2.826, 4.864], [-7.596, 1.616, 4.931], [-4.557, 1.616, 4.931], [-1.519, 1.616, 4.931], [-7.593, 4.243, 5.073], [-4.556, 4.227, 5.052], [-1.502, 4.254, 5.082], [-6.008, 2.905, 6.861], [-9.066, 3.067, 6.869], [-3.081, 5.791, 6.892], [-3.029, 3.097, 6.898], [-6.152, 5.546, 7.028], [-1.618, 4.603, 7.034], [-4.633, 4.339, 7.032], [-0.003, 5.75, 7.121], [-7.718, 4.446, 7.082], [-5.776, 1.313, 7.862], [-2.766, 1.55, 7.909], [-8.804, 1.544, 7.983], [-1.229, 1.948, 8.944], [-4.946, 4.074, 8.97], [-7.196, 1.696, 8.99], [-4.247, 1.092, 8.956], [-1.99, 4.708, 8.984], [-8.113, 4.161, 9.182], [-3.687, 5.208, 9.732], [-6.534, 3.386, 9.793], [-0.738, 3.639, 9.794], [-5.95, 3.446, 11.544], [-3.585, 4.972, 11.52], [-1.161, 3.496, 11.567], [-5.889, 0.543, 11.691], [-3.561, 2.032, 11.648], [-1.201, 0.583, 11.699], [-8.084, 4.902, 11.869], [-8.11, 2.06, 11.865], [-2.816, 3.434, 12.669], [-2.821, 0.638, 12.713], [-5.185, 4.937, 12.766], [-5.178, 1.98, 12.796], [-0.498, 4.976, 12.828], [-7.373, 0.575, 12.841], [-0.595, 2.008, 12.829], [-7.376, 3.467, 12.867], [-2.11, 4.929, 13.481], [-4.196, 3.246, 13.757], [-8.878, 0.608, 13.74], [-8.91, 3.475, 13.673], [-4.103, 0.928, 13.905], [-4.777, 4.946, 14.471], [-2.993, 2.063, 14.898], [-7.531, 4.943, 14.949], [-7.546, 2.036, 14.942], [-3.019, 4.963, 14.994], [-0.868, 0.612, 15.122], [-5.456, 0.631, 15.089], [-0.849, 3.5, 15.103], [-5.447, 3.45, 15.103], [-4.01, 4.954, 16.443], [-8.939, 4.988, 16.036], [-4.228, 2.078, 16.169], [-8.948, 2.109, 16.029], [-3.206, 0.63, 17.106], [-7.756, 0.586, 17.064], [-3.19, 3.484, 17.109], [-7.742, 3.497, 17.08], [-1.078, 4.947, 17.287], [-5.619, 4.96, 17.242], [-1.086, 2.051, 17.266], [-5.643, 2.054, 17.249], [-4.438, 3.518, 18.37], [0.004, 3.491, 18.253], [-4.41, 0.537, 18.402], [-0.004, 0.609, 18.254], [-3.436, 4.939, 19.323], [-7.983, 4.946, 19.25], [-3.451, 2.047, 19.298], [-7.986, 2.049, 19.245], [-1.318, 3.489, 19.469], [-5.866, 3.504, 19.446], [-1.342, 0.581, 19.465], [-5.89, 0.599, 19.403], [-4.462, 2.039, 20.723], [-0.25, 1.956, 20.392], [-4.47, 4.909, 20.727], [-0.236, 5.022, 20.409]]}}, {"contact_face": "(11-1)", "contact_strains_percent": [2.9, -0.7], "area_angstrom2": 52.9, "formula": "H24Ga46O79V56", "electron_barrier_eV": 1.08, "hole_barrier_eV": 3.11, "interface_energy_J_per_m2": -1.9, "rough_electron_barriers_at_the_semiconductors_upper_and_lower_faces_from_the_field_in_its_middle_eV": [2.12, 0.03], "k_mesh": [6, 4, 1], "largest_force_eV_per_angstrom": 0.07, "relaxation_settled": true, "thickest_mixed_layer_angstrom": 0.0, "contact_atoms": 80, "contact_atoms_over_3.6_angstrom_from_the_semiconductors": 45, "structure_from_the_learned_potential": {"lattice_angstrom": [[0.0, 5.808, 0.0], [-9.115, 0.0, 0.0], [-1.377, -1.329, 40.097]], "species": ["V", "V", "V", "V", "V", "V", "V", "V", "H", "H", "H", "H", "V", "V", "V", "V", "V", "V", "V", "V", "O", "O", "O", "O", "O", "O", "O", "Ga", "Ga", "Ga", "Ga", "O", "O", "O", "O", "O", "O", "Ga", "Ga", "Ga", "Ga", "Ga", "Ga", "O", "O", "O", "O", "O", "O", "O", "O", "O", "O", "O", "O", "Ga", "Ga", "Ga", "Ga", "Ga", "Ga", "O", "O", "O", "O", "O", "O", "Ga", "Ga", "Ga", "Ga", "Ga", "Ga", "O", "O", "O", "O", "O", "O", "O", "O", "O", "O", "O", "O", "Ga", "Ga", "Ga", "Ga", "Ga", "Ga", "O", "O", "O", "O", "O", "O", "Ga", "Ga", "Ga", "Ga", "Ga", "Ga", "O", "O", "O", "O", "O", "O", "O", "O", "O", "O", "O", "O", "Ga", "Ga", "Ga", "Ga", "Ga", "Ga", "O", "O", "O", "O", "O", "O", "Ga", "Ga", "Ga", "Ga", "Ga", "Ga", "O", "O", "O", "O", "O", "O", "O", "O", "O", "O", "O", "O", "V", "V", "V", "V", "V", "V", "V", "V", "H", "H", "H", "H", "V", "V", "V", "V", "V", "V", "V", "V", "H", "H", "H", "H", "V", "V", "V", "V", "V", "V", "V", "V", "H", "H", "H", "H", "V", "V", "V", "V", "V", "V", "V", "V", "H", "H", "H", "H", "V", "V", "V", "V", "V", "V", "V", "V", "H", "H", "H", "H"], "cartesian_positions_angstrom": [[-3.599, 2.902, -15.093], [-1.324, 1.449, -15.065], [-8.115, 5.803, -14.911], [-5.85, 4.362, -14.792], [-1.258, 4.372, -14.894], [-5.784, 1.478, -14.782], [-8.023, 2.948, -14.838], [-3.602, 5.825, -14.765], [-2.164, 2.907, -14.068], [-4.866, 2.939, -13.725], [-0.572, 1.54, -13.485], [-6.411, 1.614, -13.137], [-1.359, 0.008, -12.913], [-3.539, 1.696, -12.779], [-3.565, 4.15, -12.808], [-8.135, 4.442, -12.788], [-8.116, 1.405, -12.773], [-5.715, 5.79, -12.691], [-1.215, 2.975, -12.626], [-6.039, 2.998, -11.94], [-8.963, 0.02, -11.753], [-4.888, 4.484, -11.573], [-2.093, 4.51, -11.581], [-2.089, 1.358, -11.553], [-4.833, 1.406, -11.408], [-7.299, 4.214, -10.937], [-7.294, 1.66, -10.933], [-8.76, 2.926, -10.696], [-1.759, 0.004, -10.166], [-7.583, 0.023, -9.987], [-4.665, 1.239, -9.53], [-0.156, -0.006, -9.174], [-3.205, 0.097, -9.057], [-6.057, 0.098, -8.955], [-3.143, 2.769, -8.893], [-5.838, 2.766, -8.843], [-9.042, 2.841, -8.894], [-1.56, 2.876, -7.959], [-7.445, 2.878, -7.89], [-4.454, 3.098, -7.654], [-0.038, 5.716, -7.106], [-3.022, 0.003, -7.056], [-6.113, 5.781, -7.022], [-7.598, 4.537, -7.136], [-1.553, 4.522, -7.12], [-1.498, 1.335, -6.925], [-7.622, 1.323, -6.911], [-4.552, 4.656, -6.828], [-4.534, 1.387, -6.864], [-2.99, 0.161, -5.065], [-0.01, 0.127, -5.113], [-6.105, 0.173, -5.048], [-3.038, 2.77, -4.931], [0.0, 2.77, -4.931], [-6.076, 2.77, -4.931], [-1.519, 1.561, -4.864], [-7.596, 1.561, -4.864], [-4.557, 1.561, -4.864], [-3.038, 4.38, -4.054], [0.0, 4.38, -4.054], [-6.076, 4.38, -4.054], [-1.519, 4.423, -3.02], [-7.596, 4.423, -3.02], [-4.557, 4.423, -3.02], [-1.519, 1.426, -2.931], [-7.596, 1.426, -2.931], [-4.557, 1.426, -2.931], [0.0, 1.469, -1.897], [-6.076, 1.469, -1.897], [-3.038, 1.469, -1.897], [-1.519, 4.288, -1.087], [-7.596, 4.288, -1.087], [-4.557, 4.288, -1.087], [0.0, 3.079, -1.02], [-6.076, 3.079, -1.02], [-3.038, 3.079, -1.02], [0.0, 5.69, -0.913], [-6.076, 5.69, -0.913], [-3.038, 5.69, -0.913], [-1.519, 4.504, 0.913], [-7.596, 4.504, 0.913], [-4.557, 4.504, 0.913], [-1.519, 1.308, 1.02], [-7.596, 1.308, 1.02], [-4.557, 1.308, 1.02], [0.0, 0.099, 1.087], [-6.076, 0.099, 1.087], [-3.038, 0.099, 1.087], [-1.519, 2.918, 1.897], [-7.596, 2.918, 1.897], [-4.557, 2.918, 1.897], [0.0, 2.961, 2.931], [-6.076, 2.961, 2.931], [-3.038, 2.961, 2.931], [0.0, 5.772, 3.02], [-6.076, 5.772, 3.02], [-3.038, 5.772, 3.02], [-7.596, 0.006, 4.054], [-4.557, 0.006, 4.054], [-1.519, 0.006, 4.054], [0.0, 2.826, 4.864], [-6.076, 2.826, 4.864], [-3.038, 2.826, 4.864], [-7.596, 1.616, 4.931], [-4.557, 1.616, 4.931], [-1.519, 1.616, 4.931], [-7.595, 4.228, 5.043], [-4.556, 4.227, 5.04], [-1.524, 4.228, 5.041], [-6.068, 3.035, 6.862], [0.004, 3.044, 6.863], [-3.032, 3.033, 6.868], [-0.0, 5.63, 6.945], [-6.059, 5.626, 6.945], [-3.041, 5.633, 6.949], [-7.59, 4.437, 7.058], [-1.522, 4.433, 7.061], [-4.55, 4.421, 7.064], [-0.007, 1.44, 7.79], [-6.052, 1.432, 7.794], [-3.037, 1.436, 7.816], [-7.588, 1.47, 8.786], [-1.516, 1.452, 8.831], [-4.551, 1.484, 8.846], [-7.596, 4.321, 9.004], [-1.526, 4.329, 9.017], [-4.549, 4.313, 9.026], [-0.001, 4.34, 10.061], [-6.078, 4.338, 10.064], [-3.034, 4.34, 10.093], [-7.599, 1.442, 10.668], [-1.514, 1.435, 10.745], [-4.56, 1.449, 10.765], [-6.078, 0.2, 10.878], [-9.12, 2.68, 10.894], [-3.029, 0.173, 10.985], [-3.036, 2.707, 10.997], [-9.088, 0.159, 10.986], [-6.112, 2.728, 11.027], [-4.62, 1.444, 13.088], [-1.441, 1.452, 13.205], [-1.467, 4.378, 13.221], [-4.56, 4.368, 13.187], [-8.174, 2.938, 13.392], [-7.13, 0.072, 13.384], [-3.065, 1.426, 14.067], [-0.752, 5.794, 14.251], [-5.301, 2.886, 14.156], [-3.03, 4.392, 14.162], [-5.336, 5.831, 14.215], [-0.778, 2.936, 14.319], [-7.665, 4.395, 14.392], [-7.586, 1.521, 14.411], [-6.03, 4.344, 14.932], [-2.243, 1.494, 15.646], [-9.16, 0.053, 15.846], [-4.636, 2.956, 15.744], [-3.117, 0.018, 16.253], [-5.351, 1.435, 16.351], [-0.809, 4.373, 16.425], [-7.661, 2.941, 16.555], [-2.957, 2.978, 16.354], [-0.677, 1.547, 16.545], [-5.313, 4.438, 16.519], [-7.533, 0.07, 16.606], [-4.5, 1.528, 17.891], [-6.04, 2.904, 17.182], [-9.041, 4.483, 17.962], [-2.023, 0.093, 17.67], [-3.023, 4.414, 18.496], [-5.277, 0.032, 18.603], [-7.565, 1.524, 18.655], [-0.74, 2.995, 18.607], [-5.192, 3.008, 18.704], [-7.444, 4.456, 18.756], [-0.611, 0.13, 18.771], [-2.88, 1.56, 18.595], [-3.649, 0.089, 19.279], [-5.948, 1.513, 19.34], [-8.94, 3.083, 20.134], [-1.614, 4.481, 19.582], [-2.925, 2.986, 20.679], [-5.195, 4.444, 20.802], [-7.456, 0.115, 20.787], [-0.636, 1.584, 20.789], [-5.104, 1.575, 20.874], [-7.34, 3.047, 20.924], [-0.498, 4.522, 20.98], [-2.806, 0.136, 20.834], [-3.556, 4.462, 21.473], [-6.54, 0.147, 22.295], [-8.757, 1.611, 22.265], [-1.593, 3.056, 21.859], [-2.777, 1.554, 22.853], [-5.081, 3.016, 22.967], [-7.339, 4.476, 23.055], [-9.628, 0.139, 23.016], [-4.936, 0.154, 23.006], [-7.196, 1.648, 23.098], [-9.471, 3.062, 23.148], [-2.701, 4.509, 23.031], [-3.45, 3.015, 23.639], [-5.69, 4.51, 23.715], [-8.031, 0.182, 23.8], [-1.789, 1.596, 24.336]]}, "structure_relaxed_in_r2scan": {"lattice_angstrom": [[0.0, 5.808, 0.0], [-9.115, 0.0, 0.0], [-1.147, -1.33, 40.008]], "species": ["V", "V", "V", "V", "V", "V", "V", "V", "H", "H", "H", "H", "V", "V", "V", "V", "V", "V", "V", "V", "O", "O", "O", "O", "O", "O", "O", "Ga", "Ga", "Ga", "Ga", "O", "O", "O", "O", "O", "O", "Ga", "Ga", "Ga", "Ga", "Ga", "Ga", "O", "O", "O", "O", "O", "O", "O", "O", "O", "O", "O", "O", "Ga", "Ga", "Ga", "Ga", "Ga", "Ga", "O", "O", "O", "O", "O", "O", "Ga", "Ga", "Ga", "Ga", "Ga", "Ga", "O", "O", "O", "O", "O", "O", "O", "O", "O", "O", "O", "O", "Ga", "Ga", "Ga", "Ga", "Ga", "Ga", "O", "O", "O", "O", "O", "O", "Ga", "Ga", "Ga", "Ga", "Ga", "Ga", "O", "O", "O", "O", "O", "O", "O", "O", "O", "O", "O", "O", "Ga", "Ga", "Ga", "Ga", "Ga", "Ga", "O", "O", "O", "O", "O", "O", "Ga", "Ga", "Ga", "Ga", "Ga", "Ga", "O", "O", "O", "O", "O", "O", "O", "O", "O", "O", "O", "O", "V", "V", "V", "V", "V", "V", "V", "V", "H", "H", "H", "H", "V", "V", "V", "V", "V", "V", "V", "V", "H", "H", "H", "H", "V", "V", "V", "V", "V", "V", "V", "V", "H", "H", "H", "H", "V", "V", "V", "V", "V", "V", "V", "V", "H", "H", "H", "H", "V", "V", "V", "V", "V", "V", "V", "V", "H", "H", "H", "H"], "cartesian_positions_angstrom": [[-3.631, 2.921, -15.092], [-1.379, 1.446, -15.048], [-8.175, 5.793, -14.907], [-5.925, 4.352, -14.811], [-1.286, 4.383, -14.887], [-5.817, 1.496, -14.799], [-8.063, 2.917, -14.753], [-3.629, 5.844, -14.807], [-2.083, 2.912, -14.198], [-4.907, 2.931, -13.73], [-0.606, 1.545, -13.486], [-6.505, 1.638, -13.193], [-1.414, 0.007, -12.916], [-3.594, 1.638, -12.808], [-3.64, 4.207, -12.844], [-8.224, 4.419, -12.78], [-8.177, 1.382, -12.733], [-5.803, 5.786, -12.726], [-1.384, 2.957, -12.598], [-6.045, 2.984, -11.971], [-9.048, -0.004, -11.708], [-4.959, 4.501, -11.58], [-2.169, 4.512, -11.579], [-2.158, 1.34, -11.546], [-4.892, 1.4, -11.414], [-7.336, 4.202, -10.98], [-7.34, 1.635, -10.936], [-8.828, 2.912, -10.694], [-1.823, 0.009, -10.163], [-7.695, -0.009, -10.015], [-4.806, 1.115, -9.572], [-0.226, -0.004, -9.118], [-3.265, 0.168, -9.032], [-6.168, 0.02, -8.948], [-3.005, 2.891, -8.888], [-5.79, 2.704, -8.853], [-8.983, 2.86, -8.861], [-1.484, 2.917, -7.909], [-7.386, 2.868, -7.886], [-4.371, 3.079, -7.716], [-0.036, 5.725, -7.082], [-3.034, 0.014, -7.052], [-6.114, 5.749, -7.015], [-7.596, 4.504, -7.074], [-1.547, 4.545, -7.04], [-1.488, 1.343, -6.893], [-7.605, 1.313, -6.891], [-4.554, 4.631, -6.852], [-4.523, 1.387, -6.845], [-3.007, 0.17, -5.037], [0.009, 0.138, -5.077], [-6.099, 0.164, -5.041], [-3.038, 2.77, -4.931], [0.0, 2.77, -4.931], [-6.076, 2.77, -4.931], [-1.519, 1.561, -4.864], [-7.596, 1.561, -4.864], [-4.557, 1.561, -4.864], [-3.038, 4.38, -4.054], [0.0, 4.38, -4.054], [-6.076, 4.38, -4.054], [-1.519, 4.423, -3.02], [-7.596, 4.423, -3.02], [-4.557, 4.423, -3.02], [-1.519, 1.426, -2.931], [-7.596, 1.426, -2.931], [-4.557, 1.426, -2.931], [0.0, 1.469, -1.897], [-6.076, 1.469, -1.897], [-3.038, 1.469, -1.897], [-1.519, 4.288, -1.087], [-7.596, 4.288, -1.087], [-4.557, 4.288, -1.087], [0.0, 3.079, -1.02], [-6.076, 3.079, -1.02], [-3.038, 3.079, -1.02], [0.0, 5.69, -0.913], [-6.076, 5.69, -0.913], [-3.038, 5.69, -0.913], [-1.519, 4.504, 0.913], [-7.596, 4.504, 0.913], [-4.557, 4.504, 0.913], [-1.519, 1.308, 1.02], [-7.596, 1.308, 1.02], [-4.557, 1.308, 1.02], [0.0, 0.099, 1.087], [-6.076, 0.099, 1.087], [-3.038, 0.099, 1.087], [-1.519, 2.918, 1.897], [-7.596, 2.918, 1.897], [-4.557, 2.918, 1.897], [0.0, 2.961, 2.931], [-6.076, 2.961, 2.931], [-3.038, 2.961, 2.931], [0.0, 5.772, 3.02], [-6.076, 5.772, 3.02], [-3.038, 5.772, 3.02], [-7.596, 0.006, 4.054], [-4.557, 0.006, 4.054], [-1.519, 0.006, 4.054], [0.0, 2.826, 4.864], [-6.076, 2.826, 4.864], [-3.038, 2.826, 4.864], [-7.596, 1.616, 4.931], [-4.557, 1.616, 4.931], [-1.519, 1.616, 4.931], [-7.6, 4.221, 5.024], [-4.558, 4.22, 5.023], [-1.528, 4.221, 5.022], [-6.073, 3.041, 6.851], [-0.011, 3.047, 6.848], [-3.039, 3.039, 6.86], [-0.01, 5.637, 6.922], [-6.075, 5.632, 6.929], [-3.048, 5.642, 6.942], [-7.602, 4.437, 7.052], [-1.53, 4.438, 7.059], [-4.557, 4.43, 7.061], [-0.025, 1.442, 7.789], [-6.062, 1.434, 7.796], [-3.046, 1.44, 7.834], [-7.603, 1.473, 8.773], [-1.521, 1.457, 8.839], [-4.565, 1.489, 8.847], [-7.604, 4.327, 8.985], [-1.528, 4.339, 9.0], [-4.557, 4.318, 9.003], [-0.007, 4.344, 10.053], [-6.084, 4.34, 10.048], [-3.042, 4.344, 10.076], [-7.604, 1.444, 10.658], [-1.525, 1.445, 10.774], [-4.568, 1.447, 10.786], [-6.093, 0.202, 10.842], [-9.117, 2.683, 10.876], [-3.037, 0.178, 10.939], [-3.044, 2.716, 10.969], [-9.095, 0.164, 10.97], [-6.119, 2.732, 10.999], [-4.634, 1.435, 13.001], [-1.524, 1.455, 13.127], [-1.542, 4.385, 13.186], [-4.541, 4.389, 13.148], [-8.096, 2.933, 13.378], [-7.111, 0.077, 13.375], [-3.132, 1.506, 14.04], [-0.823, 5.808, 14.198], [-5.316, 2.887, 14.103], [-3.042, 4.301, 14.188], [-5.348, 5.805, 14.164], [-0.79, 2.928, 14.26], [-7.712, 4.412, 14.368], [-7.618, 1.505, 14.391], [-6.054, 4.331, 14.901], [-2.179, 1.517, 15.572], [-9.074, 0.039, 15.72], [-4.6, 2.985, 15.666], [-3.063, 0.04, 16.179], [-5.33, 1.476, 16.312], [-0.798, 4.389, 16.358], [-7.641, 2.973, 16.503], [-2.953, 2.946, 16.355], [-0.634, 1.526, 16.487], [-5.273, 4.455, 16.471], [-7.492, 0.08, 16.586], [-4.427, 1.562, 17.833], [-6.026, 2.94, 17.177], [-8.883, 4.394, 17.786], [-2.022, 0.039, 17.644], [-2.991, 4.422, 18.461], [-5.24, 0.072, 18.536], [-7.543, 1.523, 18.572], [-0.691, 2.957, 18.532], [-5.12, 3.026, 18.676], [-7.357, 4.448, 18.692], [-0.532, 0.073, 18.664], [-2.8, 1.544, 18.568], [-3.662, 0.1, 19.332], [-6.007, 1.542, 19.445], [-8.721, 2.994, 19.936], [-1.564, 4.405, 19.547], [-2.826, 3.004, 20.636], [-5.099, 4.46, 20.7], [-7.35, 0.092, 20.701], [-0.503, 1.522, 20.712], [-4.929, 1.575, 20.835], [-7.201, 3.008, 20.872], [-0.366, 4.452, 20.877], [-2.667, 0.123, 20.794], [-3.526, 4.472, 21.53], [-6.361, 0.098, 22.16], [-8.641, 1.552, 22.203], [-1.407, 2.976, 21.746], [-2.652, 1.558, 22.801], [-4.939, 3.023, 22.883], [-7.21, 4.44, 22.951], [-9.511, 0.1, 22.942], [-4.774, 0.155, 22.95], [-7.053, 1.601, 23.018], [-9.321, 3.035, 23.079], [-2.501, 4.501, 22.973], [-3.332, 3.022, 23.619], [-5.576, 4.511, 23.632], [-7.948, 0.112, 23.775], [-1.425, 1.558, 24.092]]}}, {"contact_face": "(11-1)", "contact_strains_percent": [2.9, -0.7], "area_angstrom2": 52.9, "formula": "H22Ga46O77V48", "electron_barrier_eV": 0.91, "hole_barrier_eV": 3.28, "interface_energy_J_per_m2": -1.2, "rough_electron_barriers_at_the_semiconductors_upper_and_lower_faces_from_the_field_in_its_middle_eV": [2.2, -0.39], "depth_of_the_deepest_atom_whose_bonding_differs_from_the_bulks_angstrom": 3.9, "k_mesh": [6, 4, 1], "largest_force_eV_per_angstrom": 0.086, "relaxation_settled": true, "thickest_mixed_layer_angstrom": 0.0, "contact_atoms": 70, "contact_atoms_over_3.6_angstrom_from_the_semiconductors": 35, "structure_from_the_learned_potential": {"lattice_angstrom": [[0.0, 5.808, 0.0], [-9.115, 0.0, 0.0], [0.48, 1.03, 38.4]], "species": ["H", "H", "V", "V", "V", "V", "V", "V", "V", "V", "H", "H", "V", "V", "V", "V", "V", "V", "V", "V", "O", "O", "O", "O", "O", "Ga", "Ga", "Ga", "Ga", "O", "O", "O", "O", "O", "O", "Ga", "Ga", "Ga", "Ga", "Ga", "Ga", "O", "O", "O", "O", "O", "O", "O", "O", "O", "O", "O", "O", "Ga", "Ga", "Ga", "Ga", "Ga", "Ga", "O", "O", "O", "O", "O", "O", "Ga", "Ga", "Ga", "Ga", "Ga", "Ga", "O", "O", "O", "O", "O", "O", "O", "O", "O", "O", "O", "O", "Ga", "Ga", "Ga", "Ga", "Ga", "Ga", "O", "O", "O", "O", "O", "O", "Ga", "Ga", "Ga", "Ga", "Ga", "Ga", "O", "O", "O", "O", "O", "O", "O", "O", "O", "O", "O", "O", "Ga", "Ga", "Ga", "Ga", "Ga", "Ga", "O", "O", "O", "O", "O", "O", "Ga", "Ga", "Ga", "Ga", "Ga", "Ga", "O", "O", "O", "O", "O", "O", "O", "O", "O", "O", "O", "O", "H", "H", "V", "V", "V", "V", "V", "V", "V", "V", "H", "H", "H", "H", "V", "V", "V", "V", "V", "V", "V", "V", "H", "H", "H", "H", "V", "V", "V", "V", "V", "V", "V", "V", "H", "H", "H", "H", "V", "V", "V", "V", "V", "V", "V", "V", "H", "H", "H", "H"], "cartesian_positions_angstrom": [[-3.632, 4.285, -17.593], [-5.934, -0.085, -17.634], [-2.881, 4.348, -14.88], [-7.457, 1.348, -14.858], [-5.296, -0.093, -14.784], [-0.71, 2.83, -14.767], [-5.356, 2.766, -14.765], [-7.621, 4.233, -14.734], [-3.041, 1.373, -14.689], [-0.735, -0.077, -14.702], [-4.365, 4.055, -13.997], [-8.92, 1.361, -13.849], [-3.052, 3.0, -12.91], [-0.854, 4.257, -12.695], [-7.666, -0.159, -12.67], [-3.011, 0.001, -12.603], [-5.384, 4.279, -12.637], [-5.293, 1.384, -12.677], [-7.583, 2.807, -12.633], [-0.914, 1.406, -12.512], [-7.022, 4.265, -11.533], [-4.713, -0.11, -11.439], [-8.223, 1.302, -11.452], [-1.554, 2.943, -11.488], [-4.458, 2.778, -11.482], [-2.997, 1.855, -10.594], [-1.779, 5.391, -10.292], [-5.111, 5.041, -9.711], [-8.08, 0.955, -9.632], [-3.338, 5.47, -9.066], [-0.317, 5.662, -9.074], [-6.385, 0.404, -9.038], [-5.798, 3.352, -8.977], [-8.798, 2.62, -8.948], [-2.894, 2.7, -8.931], [-1.286, 2.765, -7.957], [-7.337, 3.086, -7.873], [-4.39, 2.938, -7.802], [-3.074, 5.663, -7.084], [-0.139, 5.62, -7.046], [-6.134, 0.086, -7.02], [-1.555, 4.35, -7.053], [-7.62, 4.656, -7.031], [-4.62, 4.543, -6.926], [-1.517, 1.226, -6.943], [-4.537, 1.335, -6.926], [-7.5, 1.495, -6.893], [-3.019, 0.135, -5.104], [-0.003, 0.137, -5.109], [-6.078, 0.169, -5.056], [-3.038, 2.77, -4.931], [0.0, 2.77, -4.931], [-6.076, 2.77, -4.931], [-1.519, 1.561, -4.864], [-7.596, 1.561, -4.864], [-4.557, 1.561, -4.864], [-3.038, 4.38, -4.054], [0.0, 4.38, -4.054], [-6.076, 4.38, -4.054], [-1.519, 4.423, -3.02], [-7.596, 4.423, -3.02], [-4.557, 4.423, -3.02], [-1.519, 1.426, -2.931], [-7.596, 1.426, -2.931], [-4.557, 1.426, -2.931], [0.0, 1.469, -1.897], [-6.076, 1.469, -1.897], [-3.038, 1.469, -1.897], [-1.519, 4.288, -1.087], [-7.596, 4.288, -1.087], [-4.557, 4.288, -1.087], [0.0, 3.079, -1.02], [-6.076, 3.079, -1.02], [-3.038, 3.079, -1.02], [0.0, 5.69, -0.913], [-6.076, 5.69, -0.913], [-3.038, 5.69, -0.913], [-1.519, 4.504, 0.913], [-7.596, 4.504, 0.913], [-4.557, 4.504, 0.913], [-1.519, 1.308, 1.02], [-7.596, 1.308, 1.02], [-4.557, 1.308, 1.02], [0.0, 0.099, 1.087], [-6.076, 0.099, 1.087], [-3.038, 0.099, 1.087], [-1.519, 2.918, 1.897], [-7.596, 2.918, 1.897], [-4.557, 2.918, 1.897], [0.0, 2.961, 2.931], [-6.076, 2.961, 2.931], [-3.038, 2.961, 2.931], [0.0, 5.772, 3.02], [-6.076, 5.772, 3.02], [-3.038, 5.772, 3.02], [-7.596, 0.006, 4.054], [-4.557, 0.006, 4.054], [-1.519, 0.006, 4.054], [0.0, 2.826, 4.864], [-6.076, 2.826, 4.864], [-3.038, 2.826, 4.864], [-7.596, 1.616, 4.931], [-4.557, 1.616, 4.931], [-1.519, 1.616, 4.931], [-7.596, 4.226, 5.042], [-4.558, 4.226, 5.042], [-1.519, 4.225, 5.039], [-3.042, 3.04, 6.859], [-6.077, 3.038, 6.862], [0.002, 3.04, 6.86], [-3.039, 5.625, 6.947], [-0.003, 5.625, 6.946], [-6.079, 5.631, 6.948], [-4.563, 4.431, 7.067], [-1.521, 4.426, 7.065], [-7.596, 4.43, 7.07], [-3.038, 1.437, 7.79], [-9.113, 1.435, 7.792], [-6.078, 1.439, 7.8], [-4.554, 1.474, 8.809], [-1.518, 1.475, 8.806], [-7.599, 1.476, 8.813], [-4.56, 4.316, 9.019], [-1.516, 4.322, 9.021], [-7.601, 4.323, 9.025], [-3.04, 4.335, 10.073], [-9.115, 4.338, 10.091], [-6.078, 4.34, 10.087], [-4.56, 1.442, 10.714], [-1.524, 1.442, 10.707], [-7.594, 1.445, 10.722], [-0.001, 0.196, 10.93], [-6.074, 0.187, 10.939], [-3.038, 0.181, 10.933], [-6.08, 2.693, 10.958], [-3.039, 2.698, 10.978], [-0.008, 2.706, 11.004], [-7.228, 3.862, 13.675], [-4.86, 2.43, 13.71], [-7.284, 0.98, 13.729], [-2.57, 1.007, 13.753], [-0.379, 5.329, 13.734], [-4.912, 5.282, 13.766], [-0.399, 2.408, 13.934], [-2.611, 3.828, 13.955], [-6.478, 2.437, 14.663], [-4.189, 0.966, 14.72], [-8.779, 3.909, 14.714], [-6.545, 5.307, 14.724], [-1.929, 5.352, 14.758], [-4.248, 3.858, 14.808], [-8.816, 0.92, 14.812], [-1.958, 2.369, 14.883], [-1.075, 3.832, 15.786], [-7.865, 2.401, 15.791], [-5.607, 0.929, 15.784], [-3.32, 5.258, 15.834], [-6.667, 3.853, 16.874], [-2.14, 0.963, 16.914], [-8.933, 5.32, 16.886], [-4.418, 2.396, 16.911], [-4.627, 5.32, 17.047], [-2.319, 3.891, 17.072], [-9.132, 2.449, 17.069], [-6.877, 0.982, 17.042], [-5.632, 2.467, 18.2], [-3.23, 1.052, 18.324], [-1.103, 5.399, 18.12], [-7.923, 3.898, 18.147], [-6.939, 5.333, 19.116], [-4.642, 3.876, 19.132], [-2.341, 2.461, 19.168], [-0.086, 1.01, 19.125], [-4.793, 0.953, 19.152], [-2.489, 5.313, 19.194], [-0.217, 3.868, 19.239], [-7.083, 2.417, 19.232], [-6.25, 3.878, 19.908], [-3.983, 2.386, 19.898], [-1.677, 0.952, 19.928], [-8.533, 5.353, 19.909], [-7.072, 0.98, 21.38], [-4.775, 5.289, 21.412], [-2.391, 3.856, 21.405], [-0.144, 2.456, 21.378], [-4.785, 2.382, 21.49], [-2.494, 0.973, 21.5], [-0.265, 5.274, 21.464], [-7.114, 3.808, 21.459], [-6.393, 5.312, 22.066], [-4.018, 3.844, 22.11], [-1.71, 2.42, 22.174], [-8.662, 0.953, 22.088]]}, "structure_relaxed_in_r2scan": {"lattice_angstrom": [[0.0, 5.808, 0.0], [-9.115, 0.0, 0.0], [0.491, 1.033, 38.337]], "species": ["H", "H", "V", "V", "V", "V", "V", "V", "V", "V", "H", "H", "V", "V", "V", "V", "V", "V", "V", "V", "O", "O", "O", "O", "O", "Ga", "Ga", "Ga", "Ga", "O", "O", "O", "O", "O", "O", "Ga", "Ga", "Ga", "Ga", "Ga", "Ga", "O", "O", "O", "O", "O", "O", "O", "O", "O", "O", "O", "O", "Ga", "Ga", "Ga", "Ga", "Ga", "Ga", "O", "O", "O", "O", "O", "O", "Ga", "Ga", "Ga", "Ga", "Ga", "Ga", "O", "O", "O", "O", "O", "O", "O", "O", "O", "O", "O", "O", "Ga", "Ga", "Ga", "Ga", "Ga", "Ga", "O", "O", "O", "O", "O", "O", "Ga", "Ga", "Ga", "Ga", "Ga", "Ga", "O", "O", "O", "O", "O", "O", "O", "O", "O", "O", "O", "O", "Ga", "Ga", "Ga", "Ga", "Ga", "Ga", "O", "O", "O", "O", "O", "O", "Ga", "Ga", "Ga", "Ga", "Ga", "Ga", "O", "O", "O", "O", "O", "O", "O", "O", "O", "O", "O", "O", "H", "H", "V", "V", "V", "V", "V", "V", "V", "V", "H", "H", "H", "H", "V", "V", "V", "V", "V", "V", "V", "V", "H", "H", "H", "H", "V", "V", "V", "V", "V", "V", "V", "V", "H", "H", "H", "H", "V", "V", "V", "V", "V", "V", "V", "V", "H", "H", "H", "H"], "cartesian_positions_angstrom": [[-3.588, 4.272, -17.61], [-5.909, -0.075, -17.65], [-2.93, 4.313, -14.818], [-7.499, 1.377, -14.834], [-5.326, -0.034, -14.788], [-0.711, 2.876, -14.788], [-5.354, 2.758, -14.748], [-7.643, 4.256, -14.71], [-3.067, 1.36, -14.69], [-0.769, -0.111, -14.718], [-4.6, 4.264, -14.213], [-9.087, 1.369, -14.051], [-3.018, 2.925, -12.893], [-0.901, 4.284, -12.637], [-7.648, -0.175, -12.636], [-2.941, -0.019, -12.576], [-5.326, 4.241, -12.667], [-5.269, 1.385, -12.675], [-7.514, 2.854, -12.651], [-0.822, 1.436, -12.558], [-6.961, 4.304, -11.486], [-4.665, -0.13, -11.445], [-8.083, 1.328, -11.419], [-1.431, 2.905, -11.445], [-4.425, 2.785, -11.453], [-2.925, 1.872, -10.583], [-1.822, 5.404, -10.251], [-5.151, 5.015, -9.762], [-8.075, 0.954, -9.619], [-3.392, 5.429, -9.014], [-0.318, 5.689, -9.025], [-6.388, 0.368, -8.998], [-5.802, 3.347, -8.936], [-8.794, 2.617, -8.899], [-2.882, 2.694, -8.892], [-1.285, 2.78, -7.932], [-7.334, 3.087, -7.844], [-4.378, 2.948, -7.791], [-3.089, 5.66, -7.08], [-0.138, 5.63, -7.042], [-6.127, 0.068, -7.014], [-1.553, 4.361, -7.017], [-7.624, 4.644, -6.977], [-4.622, 4.528, -6.857], [-1.522, 1.236, -6.906], [-4.539, 1.339, -6.9], [-7.494, 1.485, -6.865], [-3.021, 0.144, -5.076], [-0.003, 0.145, -5.081], [-6.08, 0.176, -5.031], [-3.038, 2.77, -4.931], [0.0, 2.77, -4.931], [-6.076, 2.77, -4.931], [-1.519, 1.561, -4.864], [-7.596, 1.561, -4.864], [-4.557, 1.561, -4.864], [-3.038, 4.38, -4.054], [0.0, 4.38, -4.054], [-6.076, 4.38, -4.054], [-1.519, 4.423, -3.02], [-7.596, 4.423, -3.02], [-4.557, 4.423, -3.02], [-1.519, 1.426, -2.931], [-7.596, 1.426, -2.931], [-4.557, 1.426, -2.931], [0.0, 1.469, -1.897], [-6.076, 1.469, -1.897], [-3.038, 1.469, -1.897], [-1.519, 4.288, -1.087], [-7.596, 4.288, -1.087], [-4.557, 4.288, -1.087], [0.0, 3.079, -1.02], [-6.076, 3.079, -1.02], [-3.038, 3.079, -1.02], [0.0, 5.69, -0.913], [-6.076, 5.69, -0.913], [-3.038, 5.69, -0.913], [-1.519, 4.504, 0.913], [-7.596, 4.504, 0.913], [-4.557, 4.504, 0.913], [-1.519, 1.308, 1.02], [-7.596, 1.308, 1.02], [-4.557, 1.308, 1.02], [0.0, 0.099, 1.087], [-6.076, 0.099, 1.087], [-3.038, 0.099, 1.087], [-1.519, 2.918, 1.897], [-7.596, 2.918, 1.897], [-4.557, 2.918, 1.897], [0.0, 2.961, 2.931], [-6.076, 2.961, 2.931], [-3.038, 2.961, 2.931], [0.0, 5.772, 3.02], [-6.076, 5.772, 3.02], [-3.038, 5.772, 3.02], [-7.596, 0.006, 4.054], [-4.557, 0.006, 4.054], [-1.519, 0.006, 4.054], [0.0, 2.826, 4.864], [-6.076, 2.826, 4.864], [-3.038, 2.826, 4.864], [-7.596, 1.616, 4.931], [-4.557, 1.616, 4.931], [-1.519, 1.616, 4.931], [-7.598, 4.219, 5.018], [-4.562, 4.219, 5.018], [-1.521, 4.218, 5.017], [-3.042, 3.041, 6.85], [-6.081, 3.04, 6.853], [-0.003, 3.04, 6.851], [-3.043, 5.626, 6.928], [-0.005, 5.628, 6.928], [-6.084, 5.631, 6.934], [-4.565, 4.43, 7.065], [-1.523, 4.427, 7.065], [-7.6, 4.428, 7.068], [-3.047, 1.432, 7.788], [-9.118, 1.432, 7.795], [-6.086, 1.435, 7.805], [-4.561, 1.468, 8.804], [-1.528, 1.471, 8.797], [-7.606, 1.471, 8.812], [-4.568, 4.322, 9.003], [-1.524, 4.32, 9.006], [-7.607, 4.324, 9.009], [-3.048, 4.334, 10.067], [-9.123, 4.332, 10.083], [-6.086, 4.338, 10.078], [-4.57, 1.446, 10.715], [-1.534, 1.434, 10.7], [-7.603, 1.437, 10.73], [-0.012, 0.19, 10.905], [-6.083, 0.187, 10.915], [-3.049, 0.18, 10.914], [-6.089, 2.691, 10.93], [-3.044, 2.696, 10.954], [-0.018, 2.694, 10.973], [-7.34, 3.881, 13.702], [-4.99, 2.442, 13.704], [-7.402, 0.997, 13.708], [-2.691, 1.045, 13.738], [-0.487, 5.357, 13.736], [-5.043, 5.298, 13.74], [-0.521, 2.452, 13.898], [-2.743, 3.842, 13.896], [-6.603, 2.444, 14.712], [-4.34, 0.974, 14.724], [-8.91, 3.938, 14.76], [-6.676, 5.323, 14.696], [-2.063, 5.384, 14.769], [-4.37, 3.862, 14.788], [-8.947, 0.94, 14.802], [-2.097, 2.388, 14.84], [-1.349, 3.895, 15.542], [-8.148, 2.441, 15.558], [-5.862, 0.976, 15.565], [-3.586, 5.333, 15.585], [-6.627, 3.889, 16.882], [-2.122, 0.996, 16.888], [-8.928, 5.342, 16.874], [-4.38, 2.439, 16.895], [-4.527, 5.308, 17.059], [-2.243, 3.872, 17.074], [-9.061, 2.422, 17.076], [-6.787, 0.96, 17.055], [-5.433, 2.446, 18.306], [-3.065, 0.991, 18.374], [-0.792, 5.316, 18.345], [-7.711, 3.863, 18.273], [-6.79, 5.329, 19.073], [-4.509, 3.885, 19.106], [-2.207, 2.442, 19.123], [0.063, 0.985, 19.096], [-4.65, 0.969, 19.133], [-2.353, 5.311, 19.15], [-0.098, 3.847, 19.217], [-6.966, 2.41, 19.212], [-6.071, 3.871, 19.975], [-3.791, 2.404, 19.967], [-1.465, 0.942, 20.029], [-8.304, 5.316, 20.015], [-7.016, 0.987, 21.351], [-4.714, 5.303, 21.36], [-2.344, 3.834, 21.357], [-0.091, 2.45, 21.316], [-4.773, 2.41, 21.468], [-2.492, 0.973, 21.493], [-0.246, 5.288, 21.452], [-7.077, 3.836, 21.448], [-6.306, 5.33, 22.084], [-3.944, 3.865, 22.105], [-1.611, 2.405, 22.191], [-8.597, 0.964, 22.074]]}}, {"contact_face": "(110)", "contact_strains_percent": [2.2, -1.5], "area_angstrom2": 70.6, "formula": "H32Ga70O108V67", "electron_barrier_eV": 0.5, "hole_barrier_eV": 3.68, "interface_energy_J_per_m2": 0.44, "k_mesh": [4, 4, 1], "largest_force_eV_per_angstrom": 0.065, "relaxation_settled": true, "thickest_mixed_layer_angstrom": 2.0, "contact_atoms": 99, "contact_atoms_over_3.6_angstrom_from_the_semiconductors": 48, "structure_from_the_learned_potential": {"lattice_angstrom": [[-3.038, 5.808, 0.0], [-9.115, -5.808, 0.0], [-3.476, 1.528, 40.659]], "species": ["H", "V", "V", "V", "V", "V", "V", "H", "H", "H", "V", "V", "V", "V", "H", "H", "V", "V", "O", "O", "O", "V", "V", "V", "V", "V", "V", "O", "Ga", "V", "H", "Ga", "Ga", "Ga", "O", "O", "O", "O", "O", "O", "O", "O", "O", "Ga", "O", "Ga", "Ga", "Ga", "O", "O", "Ga", "Ga", "Ga", "Ga", "O", "O", "O", "O", "O", "O", "O", "O", "Ga", "Ga", "Ga", "Ga", "Ga", "Ga", "Ga", "Ga", "O", "O", "O", "O", "O", "O", "O", "O", "O", "O", "O", "O", "O", "O", "O", "O", "Ga", "Ga", "Ga", "Ga", "Ga", "Ga", "Ga", "Ga", "O", "O", "O", "O", "O", "O", "O", "O", "Ga", "Ga", "Ga", "Ga", "Ga", "Ga", "Ga", "Ga", "O", "O", "O", "O", "O", "O", "O", "O", "O", "O", "O", "O", "O", "O", "O", "O", "Ga", "Ga", "Ga", "Ga", "Ga", "Ga", "Ga", "Ga", "O", "O", "O", "O", "O", "O", "O", "O", "Ga", "Ga", "Ga", "Ga", "Ga", "Ga", "Ga", "Ga", "O", "O", "O", "O", "O", "O", "O", "O", "O", "O", "O", "O", "O", "O", "O", "O", "Ga", "Ga", "Ga", "Ga", "Ga", "Ga", "Ga", "Ga", "O", "O", "O", "O", "O", "O", "O", "O", "Ga", "Ga", "Ga", "Ga", "Ga", "Ga", "O", "O", "Ga", "Ga", "O", "O", "O", "O", "O", "O", "Ga", "Ga", "O", "O", "O", "O", "H", "H", "V", "H", "V", "V", "V", "H", "V", "V", "V", "V", "V", "H", "V", "V", "H", "V", "H", "V", "V", "V", "V", "V", "V", "H", "H", "H", "H", "H", "H", "V", "V", "V", "V", "V", "V", "V", "V", "V", "V", "V", "V", "H", "H", "H", "H", "H", "H", "V", "V", "V", "V", "V", "V", "V", "V", "V", "V", "V", "V", "H", "H", "H", "H", "H", "H", "V", "V", "V", "V", "V", "V"], "cartesian_positions_angstrom": [[-5.366, 1.329, -17.986], [-1.495, 0.359, -17.071], [-6.428, 2.45, -17.069], [-5.934, -2.544, -16.976], [-11.043, -0.645, -16.963], [-3.873, 1.372, -17.025], [-8.433, -1.551, -16.919], [-9.676, 0.437, -16.545], [-4.357, -1.634, -16.747], [-9.115, -5.187, -16.176], [-5.598, -0.276, -16.058], [-3.829, 3.529, -15.946], [-7.847, -4.081, -15.855], [-1.418, 2.603, -15.858], [-6.52, 1.184, -15.818], [-7.247, -0.813, -15.641], [-8.238, 0.781, -15.578], [-3.065, -1.112, -15.573], [-8.794, -2.476, -15.256], [-6.216, -3.305, -15.22], [-11.286, -1.467, -15.162], [-0.525, -0.088, -14.625], [-3.198, 1.226, -14.53], [-5.656, 2.02, -14.541], [-9.64, -0.854, -14.258], [-4.74, -2.664, -14.174], [-7.335, -1.928, -14.062], [-2.268, -0.436, -13.868], [-5.293, -0.33, -13.526], [-4.485, 3.678, -13.353], [-4.603, 1.267, -13.283], [-1.108, 2.002, -13.12], [-7.697, 0.505, -12.982], [-7.371, -4.719, -12.923], [-6.258, 3.019, -12.925], [-2.922, 2.869, -12.887], [-9.043, -2.344, -12.829], [-6.273, -2.99, -12.798], [-1.418, 1.645, -11.165], [-4.556, 4.25, -11.181], [-7.608, 1.469, -11.144], [-7.657, -4.232, -11.056], [-4.564, 1.659, -10.947], [-6.098, 2.901, -10.886], [-4.548, -1.592, -10.917], [-6.075, -2.761, -10.856], [-3.043, 2.927, -10.831], [-9.096, -2.624, -10.8], [-10.695, -1.558, -10.838], [-7.551, -1.525, -10.785], [-1.501, 0.025, -10.161], [-4.536, 0.049, -10.022], [-10.677, 0.046, -9.944], [-7.581, 0.072, -9.883], [-2.973, 0.062, -9.072], [-0.077, 0.069, -9.01], [-9.143, 0.093, -8.961], [-6.029, 0.105, -8.957], [-6.091, 2.9, -8.954], [-6.063, -2.975, -8.944], [-3.044, 2.881, -8.921], [-9.11, -2.939, -8.914], [-4.573, 2.916, -7.881], [-10.638, -2.89, -7.865], [-7.581, -2.891, -7.868], [-4.553, -2.879, -7.868], [-3.022, -0.055, -7.064], [-3.062, 5.739, -7.04], [-6.06, -0.056, -7.02], [-9.123, -0.064, -7.017], [-7.586, -1.263, -7.04], [-10.647, -1.266, -7.03], [-4.541, -1.263, -7.029], [-4.568, 4.52, -7.004], [-4.544, 1.341, -6.899], [-1.524, 1.34, -6.892], [-7.604, -4.468, -6.893], [-7.592, 1.347, -6.894], [-9.115, -5.659, -5.068], [-9.112, 0.148, -5.066], [-6.076, 0.149, -5.065], [-3.04, 0.15, -5.071], [-9.115, -3.038, -4.931], [-6.076, -3.038, -4.931], [-6.076, 2.77, -4.931], [-3.038, 2.77, -4.931], [-7.596, -4.247, -4.864], [-7.596, 1.561, -4.864], [-4.557, 1.561, -4.864], [-1.519, 1.561, -4.864], [-3.038, 4.38, -4.054], [-9.115, -1.428, -4.054], [-6.076, -1.428, -4.054], [-3.038, -1.428, -4.054], [-10.634, -1.385, -3.02], [-7.596, -1.385, -3.02], [-4.557, -1.385, -3.02], [-4.557, 4.423, -3.02], [-7.596, -4.382, -2.931], [-7.596, 1.426, -2.931], [-4.557, 1.426, -2.931], [-1.519, 1.426, -2.931], [-9.115, 1.469, -1.897], [-6.076, 1.469, -1.897], [-3.038, 1.469, -1.897], [-9.115, -4.339, -1.897], [-10.634, -1.52, -1.087], [-7.596, -1.52, -1.087], [-4.557, -1.52, -1.087], [-4.557, 4.288, -1.087], [-9.115, -2.729, -1.02], [-6.076, -2.729, -1.02], [-6.076, 3.079, -1.02], [-3.038, 3.079, -1.02], [-9.115, -0.118, -0.913], [-6.076, -0.118, -0.913], [-3.038, -0.118, -0.913], [-3.038, 5.69, -0.913], [-10.634, -1.303, 0.913], [-7.596, -1.303, 0.913], [-4.557, -1.303, 0.913], [-4.557, 4.504, 0.913], [-7.596, -4.5, 1.02], [-7.596, 1.308, 1.02], [-4.557, 1.308, 1.02], [-1.519, 1.308, 1.02], [-9.115, 0.099, 1.087], [-6.076, 0.099, 1.087], [-3.038, 0.099, 1.087], [-9.115, -5.709, 1.087], [-10.634, -2.89, 1.897], [-7.596, -2.89, 1.897], [-4.557, -2.89, 1.897], [-4.557, 2.918, 1.897], [-9.115, -2.847, 2.931], [-6.076, -2.847, 2.931], [-6.076, 2.961, 2.931], [-3.038, 2.961, 2.931], [-9.115, -0.036, 3.02], [-6.076, -0.036, 3.02], [-3.038, -0.036, 3.02], [-3.038, 5.772, 3.02], [-7.596, 0.006, 4.054], [-4.557, 0.006, 4.054], [-1.519, 0.006, 4.054], [-10.634, 0.006, 4.054], [-9.115, -2.982, 4.864], [-6.076, -2.982, 4.864], [-6.076, 2.826, 4.864], [-3.038, 2.826, 4.864], [-7.596, -4.192, 4.931], [-7.596, 1.616, 4.931], [-4.557, 1.616, 4.931], [-1.519, 1.616, 4.931], [-7.596, -1.574, 5.071], [-4.547, -1.57, 5.071], [-4.557, 4.236, 5.07], [-10.643, -1.569, 5.073], [-6.069, -2.753, 6.884], [-9.132, -2.762, 6.906], [-3.033, 3.046, 6.912], [-6.072, 3.04, 6.921], [-9.103, -0.159, 6.992], [-6.078, -0.146, 7.024], [-3.04, -0.15, 7.03], [-3.048, 5.66, 7.049], [-4.56, 4.449, 7.018], [-4.562, -1.353, 7.03], [-10.631, -1.351, 7.037], [-7.592, -1.365, 7.042], [-9.08, 1.462, 7.819], [-3.036, 1.467, 7.88], [-9.144, -4.328, 7.884], [-6.084, 1.455, 7.898], [-7.568, -4.33, 8.857], [-7.614, 1.52, 8.951], [-4.543, 1.481, 8.955], [-1.546, 1.479, 8.995], [-4.551, 4.335, 8.982], [-4.581, -1.493, 9.001], [-7.596, -1.492, 9.003], [-10.61, -1.476, 9.018], [-3.039, -1.555, 9.943], [-3.033, 4.454, 9.967], [-6.092, -1.494, 10.04], [-9.094, -1.402, 10.054], [-7.561, -4.318, 10.73], [-4.658, 1.313, 10.849], [-9.003, -3.053, 10.904], [-6.165, 0.126, 10.9], [-1.412, 1.589, 10.92], [-7.614, 1.42, 10.916], [-9.092, -5.607, 11.003], [-6.018, 2.734, 11.037], [-9.166, 0.198, 11.029], [-3.121, 0.013, 11.069], [-3.063, 2.874, 11.083], [-6.045, -3.008, 11.155], [-3.241, -0.966, 12.786], [-3.418, 3.762, 12.823], [-1.567, 1.638, 12.936], [-4.749, 1.064, 12.957], [-7.478, 1.682, 12.981], [-9.455, -1.885, 13.185], [-6.203, -0.897, 13.222], [-7.081, -3.016, 13.432], [-5.368, -2.465, 13.48], [-8.341, -4.816, 13.556], [-5.866, 2.425, 13.684], [-7.82, -1.411, 13.829], [-3.16, 1.422, 13.979], [-9.341, 0.772, 13.883], [-10.497, -0.549, 13.93], [-0.81, 0.191, 13.906], [-9.918, -3.137, 14.58], [-5.151, -0.107, 14.594], [-7.78, 0.897, 14.749], [-4.827, 3.191, 14.93], [-7.355, -4.033, 14.906], [-2.666, -1.104, 15.161], [-5.605, -1.749, 15.075], [-3.119, 3.657, 15.232], [-8.571, -2.698, 15.741], [-4.618, -2.818, 16.068], [-9.679, -0.87, 16.145], [-5.109, 1.985, 16.181], [-2.528, 1.012, 16.234], [-7.07, -1.737, 16.131], [-9.076, -5.709, 16.27], [-5.506, 0.205, 16.308], [-8.199, 0.095, 16.355], [-3.953, 2.781, 17.286], [-3.239, -2.11, 16.933], [-1.351, 1.751, 17.332], [-9.74, -2.001, 17.494], [-9.41, 1.422, 17.306], [-8.783, -3.479, 17.376], [-4.768, 4.368, 17.619], [-2.285, 3.326, 17.519], [-4.354, -0.556, 17.455], [-6.863, 0.497, 17.424], [-6.813, 2.652, 18.577], [-6.287, -2.209, 18.548], [-11.283, -0.219, 18.724], [-8.725, -1.233, 18.691], [-1.661, 0.7, 18.754], [-4.26, 1.619, 18.679], [-4.833, -1.556, 19.327], [-7.395, -0.16, 19.015], [-9.145, -4.398, 18.896], [-9.605, 0.361, 18.74], [-2.875, 2.321, 19.56], [-5.294, 3.316, 19.276], [-8.478, 1.118, 19.877], [-7.912, -3.728, 19.961], [-3.813, 4.015, 20.012], [-10.404, -2.763, 19.981], [-3.334, -0.834, 19.95], [-5.896, 0.115, 19.908], [-5.846, 2.274, 21.094], [-5.326, -2.528, 21.016], [-10.385, -0.638, 21.175], [-7.87, -1.564, 21.101], [-0.732, 0.356, 21.2], [-3.289, 1.31, 21.12], [-3.716, -1.889, 21.392], [-6.585, -0.848, 22.083], [-8.653, -4.768, 22.293], [-8.803, 0.157, 21.384], [-1.898, 1.746, 22.124], [-4.263, 2.983, 21.483], [-7.458, 0.759, 22.366], [-7.03, -4.151, 22.336], [-2.92, 3.604, 22.459], [-9.525, -3.137, 22.441], [-2.439, -1.258, 22.44], [-4.968, -0.23, 22.368]]}, "structure_relaxed_in_r2scan": {"lattice_angstrom": [[-3.038, 5.808, 0.0], [-9.115, -5.808, 0.0], [-3.42, 1.696, 40.646]], "species": ["H", "V", "V", "V", "V", "V", "V", "H", "H", "H", "V", "V", "V", "V", "H", "H", "V", "V", "O", "O", "O", "V", "V", "V", "V", "V", "V", "O", "Ga", "V", "H", "Ga", "Ga", "Ga", "O", "O", "O", "O", "O", "O", "O", "O", "O", "Ga", "O", "Ga", "Ga", "Ga", "O", "O", "Ga", "Ga", "Ga", "Ga", "O", "O", "O", "O", "O", "O", "O", "O", "Ga", "Ga", "Ga", "Ga", "Ga", "Ga", "Ga", "Ga", "O", "O", "O", "O", "O", "O", "O", "O", "O", "O", "O", "O", "O", "O", "O", "O", "Ga", "Ga", "Ga", "Ga", "Ga", "Ga", "Ga", "Ga", "O", "O", "O", "O", "O", "O", "O", "O", "Ga", "Ga", "Ga", "Ga", "Ga", "Ga", "Ga", "Ga", "O", "O", "O", "O", "O", "O", "O", "O", "O", "O", "O", "O", "O", "O", "O", "O", "Ga", "Ga", "Ga", "Ga", "Ga", "Ga", "Ga", "Ga", "O", "O", "O", "O", "O", "O", "O", "O", "Ga", "Ga", "Ga", "Ga", "Ga", "Ga", "Ga", "Ga", "O", "O", "O", "O", "O", "O", "O", "O", "O", "O", "O", "O", "O", "O", "O", "O", "Ga", "Ga", "Ga", "Ga", "Ga", "Ga", "Ga", "Ga", "O", "O", "O", "O", "O", "O", "O", "O", "Ga", "Ga", "Ga", "Ga", "Ga", "Ga", "O", "O", "Ga", "Ga", "O", "O", "O", "O", "O", "O", "Ga", "Ga", "O", "O", "O", "O", "H", "H", "V", "H", "V", "V", "V", "H", "V", "V", "V", "V", "V", "H", "V", "V", "H", "V", "H", "V", "V", "V", "V", "V", "V", "H", "H", "H", "H", "H", "H", "V", "V", "V", "V", "V", "V", "V", "V", "V", "V", "V", "V", "H", "H", "H", "H", "H", "H", "V", "V", "V", "V", "V", "V", "V", "V", "V", "V", "V", "V", "H", "H", "H", "H", "H", "H", "V", "V", "V", "V", "V", "V"], "cartesian_positions_angstrom": [[-5.37, 1.252, -17.915], [-1.465, 0.314, -17.046], [-6.428, 2.376, -17.037], [-5.925, -2.586, -16.965], [-11.011, -0.684, -16.972], [-3.86, 1.274, -16.985], [-8.43, -1.57, -16.899], [-9.635, 0.374, -16.518], [-4.32, -1.751, -16.654], [-9.068, -5.309, -16.175], [-5.499, -0.379, -15.891], [-3.769, 3.449, -15.908], [-7.88, -4.137, -15.792], [-1.396, 2.516, -15.846], [-6.462, 1.085, -15.829], [-7.234, -0.841, -15.639], [-8.188, 0.788, -15.573], [-2.946, -1.177, -15.585], [-8.809, -2.49, -15.236], [-6.235, -3.337, -15.221], [-11.282, -1.516, -15.12], [-0.446, -0.039, -14.541], [-3.192, 1.216, -14.486], [-5.647, 1.96, -14.535], [-9.665, -0.876, -14.28], [-4.735, -2.673, -14.236], [-7.331, -1.93, -14.078], [-2.29, -0.425, -13.862], [-5.328, -0.358, -13.364], [-4.461, 3.716, -13.406], [-4.605, 1.266, -13.276], [-1.088, 1.992, -13.076], [-7.677, 0.546, -13.039], [-7.385, -4.735, -12.906], [-6.224, 3.048, -12.927], [-2.895, 2.85, -12.824], [-9.059, -2.322, -12.793], [-6.286, -2.998, -12.799], [-1.413, 1.655, -11.087], [-4.56, 4.258, -11.116], [-7.628, 1.52, -11.106], [-7.648, -4.218, -11.016], [-4.572, 1.671, -10.897], [-6.105, 2.927, -10.925], [-4.57, -1.567, -10.902], [-6.08, -2.782, -10.864], [-3.042, 2.943, -10.84], [-9.101, -2.616, -10.793], [-10.692, -1.551, -10.76], [-7.55, -1.544, -10.709], [-1.504, 0.034, -10.124], [-4.55, 0.061, -10.001], [-10.674, 0.068, -9.923], [-7.584, 0.091, -9.902], [-2.988, 0.063, -9.03], [-0.072, 0.077, -8.966], [-9.133, 0.107, -8.931], [-6.047, 0.112, -8.928], [-6.098, 2.92, -8.943], [-6.061, -2.957, -8.909], [-3.048, 2.887, -8.896], [-9.111, -2.929, -8.875], [-4.583, 2.922, -7.891], [-10.643, -2.882, -7.864], [-7.579, -2.878, -7.863], [-4.55, -2.872, -7.867], [-3.027, -0.054, -7.066], [-3.063, 5.739, -7.037], [-6.065, -0.056, -7.018], [-9.121, -0.062, -7.016], [-7.588, -1.266, -6.981], [-10.648, -1.266, -6.984], [-4.545, -1.263, -6.986], [-4.573, 4.52, -6.973], [-4.551, 1.349, -6.873], [-1.529, 1.344, -6.862], [-7.602, -4.462, -6.862], [-7.59, 1.354, -6.859], [-9.118, -5.651, -5.04], [-9.114, 0.157, -5.036], [-6.075, 0.158, -5.035], [-3.042, 0.158, -5.042], [-9.115, -3.038, -4.931], [-6.076, -3.038, -4.931], [-6.076, 2.77, -4.931], [-3.038, 2.77, -4.931], [-7.596, -4.247, -4.864], [-7.596, 1.561, -4.864], [-4.557, 1.561, -4.864], [-1.519, 1.561, -4.864], [-3.038, 4.38, -4.054], [-9.115, -1.428, -4.054], [-6.076, -1.428, -4.054], [-3.038, -1.428, -4.054], [-10.634, -1.385, -3.02], [-7.596, -1.385, -3.02], [-4.557, -1.385, -3.02], [-4.557, 4.423, -3.02], [-7.596, -4.382, -2.931], [-7.596, 1.426, -2.931], [-4.557, 1.426, -2.931], [-1.519, 1.426, -2.931], [-9.115, 1.469, -1.897], [-6.076, 1.469, -1.897], [-3.038, 1.469, -1.897], [-9.115, -4.339, -1.897], [-10.634, -1.52, -1.087], [-7.596, -1.52, -1.087], [-4.557, -1.52, -1.087], [-4.557, 4.288, -1.087], [-9.115, -2.729, -1.02], [-6.076, -2.729, -1.02], [-6.076, 3.079, -1.02], [-3.038, 3.079, -1.02], [-9.115, -0.118, -0.913], [-6.076, -0.118, -0.913], [-3.038, -0.118, -0.913], [-3.038, 5.69, -0.913], [-10.634, -1.303, 0.913], [-7.596, -1.303, 0.913], [-4.557, -1.303, 0.913], [-4.557, 4.504, 0.913], [-7.596, -4.5, 1.02], [-7.596, 1.308, 1.02], [-4.557, 1.308, 1.02], [-1.519, 1.308, 1.02], [-9.115, 0.099, 1.087], [-6.076, 0.099, 1.087], [-3.038, 0.099, 1.087], [-9.115, -5.709, 1.087], [-10.634, -2.89, 1.897], [-7.596, -2.89, 1.897], [-4.557, -2.89, 1.897], [-4.557, 2.918, 1.897], [-9.115, -2.847, 2.931], [-6.076, -2.847, 2.931], [-6.076, 2.961, 2.931], [-3.038, 2.961, 2.931], [-9.115, -0.036, 3.02], [-6.076, -0.036, 3.02], [-3.038, -0.036, 3.02], [-3.038, 5.772, 3.02], [-7.596, 0.006, 4.054], [-4.557, 0.006, 4.054], [-1.519, 0.006, 4.054], [-10.634, 0.006, 4.054], [-9.115, -2.982, 4.864], [-6.076, -2.982, 4.864], [-6.076, 2.826, 4.864], [-3.038, 2.826, 4.864], [-7.596, -4.192, 4.931], [-7.596, 1.616, 4.931], [-4.557, 1.616, 4.931], [-1.519, 1.616, 4.931], [-7.599, -1.586, 5.031], [-4.548, -1.581, 5.032], [-4.556, 4.224, 5.036], [-10.638, -1.582, 5.038], [-6.068, -2.762, 6.844], [-9.128, -2.771, 6.871], [-3.031, 3.039, 6.873], [-6.073, 3.033, 6.872], [-9.111, -0.17, 6.948], [-6.083, -0.158, 6.944], [-3.028, -0.16, 6.965], [-3.038, 5.65, 6.968], [-4.551, 4.44, 7.032], [-4.557, -1.355, 7.022], [-10.636, -1.367, 7.054], [-7.596, -1.374, 7.032], [-9.072, 1.448, 7.8], [-3.019, 1.45, 7.854], [-9.125, -4.359, 7.856], [-6.096, 1.434, 7.855], [-7.557, -4.313, 8.809], [-7.608, 1.487, 8.901], [-4.553, 1.428, 8.853], [-1.519, 1.458, 8.915], [-4.546, 4.32, 8.974], [-4.574, -1.519, 8.95], [-7.597, -1.482, 8.96], [-10.647, -1.467, 9.012], [-3.044, -1.586, 9.941], [-3.055, 4.37, 10.062], [-6.086, -1.496, 10.009], [-9.104, -1.397, 10.02], [-7.556, -4.318, 10.696], [-4.612, 1.335, 10.761], [-8.993, -3.029, 10.878], [-6.131, 0.12, 10.859], [-1.395, 1.611, 10.886], [-7.596, 1.398, 10.924], [-9.086, -5.562, 10.891], [-6.037, 2.665, 10.954], [-9.152, 0.2, 10.969], [-3.191, -0.042, 11.042], [-3.051, 2.649, 10.905], [-6.044, -3.022, 11.087], [-3.303, -0.925, 12.778], [-3.86, 3.977, 12.934], [-1.558, 1.72, 12.98], [-4.805, 1.031, 13.038], [-7.5, 1.649, 12.994], [-9.494, -1.873, 13.259], [-6.232, -0.911, 13.247], [-7.059, -3.085, 13.455], [-5.36, -2.472, 13.511], [-8.313, -4.814, 13.554], [-5.891, 2.447, 13.672], [-7.837, -1.492, 13.878], [-3.185, 1.566, 13.853], [-9.366, 0.701, 13.912], [-10.597, -0.585, 13.961], [-0.844, 0.349, 14.047], [-9.926, -3.089, 14.749], [-5.218, -0.103, 14.646], [-7.795, 0.885, 14.799], [-4.883, 3.215, 14.926], [-7.329, -4.059, 14.942], [-2.718, -1.038, 15.139], [-5.649, -1.754, 15.093], [-3.171, 3.736, 15.294], [-8.488, -2.826, 15.794], [-4.626, -2.8, 16.092], [-9.687, -0.803, 16.195], [-5.165, 2.027, 16.183], [-2.6, 1.046, 16.243], [-7.088, -1.761, 16.185], [-9.113, -5.664, 16.334], [-5.499, 0.271, 16.343], [-8.31, 0.286, 16.454], [-3.923, 2.786, 17.195], [-3.264, -2.123, 16.979], [-1.309, 1.703, 17.27], [-9.746, -1.949, 17.548], [-9.42, 1.448, 17.395], [-8.784, -3.437, 17.479], [-4.803, 4.388, 17.607], [-2.277, 3.329, 17.554], [-4.35, -0.52, 17.47], [-6.868, 0.496, 17.444], [-6.806, 2.665, 18.6], [-6.258, -2.176, 18.585], [-11.292, -0.226, 18.738], [-8.709, -1.199, 18.721], [-1.688, 0.717, 18.772], [-4.273, 1.651, 18.679], [-4.925, -1.475, 19.52], [-7.395, -0.116, 19.1], [-9.168, -4.416, 19.002], [-9.634, 0.395, 18.877], [-2.79, 2.333, 19.423], [-5.307, 3.294, 19.344], [-8.45, 1.174, 19.933], [-7.899, -3.697, 19.995], [-3.821, 4.055, 20.012], [-10.386, -2.72, 20.026], [-3.34, -0.8, 19.959], [-5.884, 0.163, 19.934], [-5.812, 2.33, 21.099], [-5.297, -2.481, 21.072], [-10.361, -0.566, 21.178], [-7.843, -1.509, 21.138], [-0.706, 0.395, 21.182], [-3.261, 1.379, 21.129], [-3.683, -1.866, 21.443], [-6.502, -0.754, 22.018], [-8.589, -4.685, 22.209], [-8.777, 0.184, 21.5], [-1.797, 1.8, 22.038], [-4.223, 2.998, 21.547], [-7.406, 0.842, 22.406], [-6.967, -4.066, 22.408], [-2.885, 3.708, 22.475], [-9.48, -3.034, 22.457], [-2.41, -1.158, 22.439], [-4.9, -0.127, 22.41]]}}], "notes_on_the_results": {"notes": ["in cell 4 one or more of the contact's atoms have at least four O neighbours, as in their oxide, which the mixed layer's thickness can miss; the barrier is that of this reacted interface", "in cells 1, 2 and 3 the two interfaces together hold much more O than the semiconductor's formula gives, as the search could add and remove atoms; a real contact with less O to draw on could have another barrier", "at electron barriers under 0.31 eV the Fermi level is inside r²SCAN's own conduction band, whose electrons may hold the barrier up", "in 1 of its 4 cells the two crystals have mixed, so the interface isn't abrupt: the barrier there is that of the mixed layer found, and not of the contact's own crystal and face, and the interface energy includes the heat of that reaction, as far as this thin cell and short search let it go", "the search could add or remove atoms at the chemical potentials given, as if from a reservoir, and the interface energy includes what that gained; had the two crystals been their only source, with pure elements left over, the same cells would give 0.90 J/m², or less if those elements reacted in turn", "the valence edge is the highest level on the k-mesh, without spin–orbit coupling, so the gap and the hole barrier may be a little over this method's converged values"]}, "run_times": ["structure search with the learned potential PET-MAD, 7 runs (187 to 277 atoms): 697 to 1,334 s each on 16 vCPUs (AMD EPYC, Intel Xeon).", "r²SCAN relaxation, 4 runs (187 to 277 atoms): 222 to 762 s each on 16 vCPUs (AMD EPYC).", "r²SCAN single point (187 atoms): 921 s on 16 vCPUs (AMD EPYC).", "r²SCAN single point, 2 runs (193 to 205 atoms): 558 to 614 s each on 16 vCPUs (AMD EPYC).", "r²SCAN single point (277 atoms): 330 s on 60 vCPUs (AMD EPYC)."]}